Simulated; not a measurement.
{"material": "amorphous Co₈₃Zr₁₀Ta₇", "nominal_atomic_percent": {"Co": 83.0, "Ta": 7.0, "Zr": 10.0}, "how_its_cells_were_made": "The learned potential PET-OMat-S 1.0 cooled 4 melts of about 100 atoms (starting temperature 1800 K) at 14 to 44 K/ps, with its pressure corrected to DFT's, to 45% of their starting temperature, and then to 300 K in a few ps. VASP, in r²SCAN at one k-point, with collinear spin from a ferromagnetic start, then relaxed each glass's atoms and volume at 0 K. So fast a quench leaves more disorder than a real glass has, and the composition may really crystallise or unmix.", "cell": "Number 4 of 4. One cell's values scatter about the glass's.", "atoms_in_the_cell": {"Co": 83, "Ta": 7, "Zr": 10}, "structure": {"method": "A learned potential's quench, relaxed in r²SCAN by VASP.", "cubic_cell_side_angstrom": 10.753, "positions_angstrom": {"Co": [[10.74, 9.37, 2.18], [6.43, 3.01, 2.92], [1.61, 0.36, 6.29], [0.74, 1.58, 10.58], [8.78, 3.92, 6.68], [5.52, 0.52, 7.94], [2.31, 6.19, 6.5], [3.97, 0.38, 1.83], [4.34, 2.38, 9.02], [6.58, 7.33, 6.99], [5.62, 6.24, 9.31], [2.5, 0.64, 3.87], [5.94, 3.9, 9.68], [8.75, 8.28, 6.94], [7.71, 5.43, 10.32], [0.21, 0.93, 8.36], [2.0, 8.59, 6.38], [1.86, 2.88, 7.32], [6.99, 5.18, 7.73], [7.91, 2.54, 5.03], [7.15, 7.51, 2.51], [4.42, 5.29, 3.9], [1.43, 0.46, 1.8], [9.91, 8.51, 4.75], [1.53, 2.6, 4.86], [1.69, 3.84, 1.19], [4.15, 7.63, 6.87], [8.32, 4.96, 2.09], [0.88, 7.39, 2.88], [4.84, 0.31, 10.22], [8.05, 10.1, 5.39], [1.1, 5.44, 8.51], [0.03, 10.01, 10.63], [9.16, 1.36, 9.87], [0.58, 2.53, 2.6], [7.59, 7.91, 4.85], [0.19, 7.43, 7.17], [0.52, 6.6, 4.97], [1.16, 9.57, 8.36], [6.18, 3.04, 7.28], [3.48, 9.89, 7.65], [2.53, 1.0, 8.69], [8.78, 2.79, 2.76], [5.1, 9.21, 0.98], [7.79, 7.55, 9.09], [7.54, 3.01, 0.65], [5.18, 2.46, 0.68], [1.31, 9.33, 4.4], [1.85, 4.97, 3.94], [9.14, 6.19, 5.91], [3.15, 4.17, 5.63], [0.2, 5.33, 2.26], [3.71, 4.3, 0.1], [5.29, 7.42, 4.77], [2.98, 1.88, 0.27], [1.66, 5.79, 10.64], [3.71, 9.66, 5.06], [1.47, 7.93, 0.66], [10.34, 10.02, 6.56], [2.94, 7.25, 4.43], [7.56, 0.83, 3.47], [5.04, 1.17, 3.7], [5.43, 3.28, 5.06], [8.12, 3.42, 8.99], [10.42, 3.28, 8.45], [6.76, 1.57, 9.67], [10.53, 2.16, 6.33], [8.55, 9.4, 2.91], [6.48, 7.42, 0.38], [4.8, 7.28, 2.48], [9.26, 6.66, 3.45], [9.49, 9.57, 8.78], [3.82, 7.14, 0.11], [7.23, 9.68, 8.05], [1.84, 3.39, 9.56], [6.31, 0.89, 5.6], [0.5, 4.63, 6.42], [2.52, 7.59, 8.81], [2.8, 5.98, 2.02], [6.43, 0.77, 1.53], [0.15, 7.71, 9.46], [5.07, 5.46, 6.26], [5.71, 9.46, 6.25]], "Ta": [[9.43, 0.88, 1.46], [10.05, 4.04, 4.33], [2.62, 9.88, 10.47], [2.95, 8.93, 2.49], [9.4, 5.76, 8.45], [5.91, 9.57, 3.48], [5.15, 8.7, 9.06]], "Zr": [[10.0, 3.9, 0.23], [3.69, 4.89, 8.32], [8.34, 1.2, 7.37], [5.73, 5.12, 1.43], [3.86, 1.6, 6.19], [7.11, 5.22, 4.57], [3.49, 3.04, 2.85], [10.25, 0.63, 4.27], [7.55, 9.82, 10.74], [9.4, 7.25, 0.79]]}}, "density": {"method": "The volume that VASP's r²SCAN gave after the learned potential's quench.", "known_error": "Against 31 measured amorphous metals it was 3% high on average, and its root-mean-square error in a change was 9%.", "g_per_cm3": 9.44}}